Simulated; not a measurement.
{"formula": "Bi3In5S12", "space_group": "C2/m", "property": "point defect", "of": {"defect": "interstitial In"}, "method": {"name": "HSE06 supercell at one k-point, with the atoms held where r²SCAN left them after a search in PBEsol, and corrected for its size", "program": "VASP 6.6.1, with our DFT code for the band gap and the permittivities, and pydefect 0.10.1 for the correction"}, "notes": ["Charges from +3 to +1 were calculated, in a supercell of 120 atoms whose images lie 11.7 Å apart. There, at one mean-value k-point, away from Γ, VASP relaxed eight defect structures with PBEsol, and then, with r²SCAN, the best at each charge that the defect held. A relaxation stops, often at its first step in the second functional, once it is predicted to gain under 4 meV more in the first or 8 meV in the second, and that gain is counted. One that runs out of steps may have up to 50 meV left. The size correction (after Kumagai and Oba) uses a static permittivity of 28 to 62 by axis.", "Only its likeliest places were calculated, so a lower one may have been missed. Only the nearest neighbours are listed, so longer bonds may be left out.", "The remaining notes are on the crystal's structure and ground state.", "With spin–orbit coupling a gap in r²SCAN is usually too narrow, so it needn't be nearer the real one than the gap without."], "caution": "Some of these results are doubtful; see the notes after them.", "values": {"host_band_gap_eV": 2.09, "stable_charges": null, "transition_levels": [{"charges": "+3/+1", "above_valence_band_eV": 1.14, "below_conduction_band_eV": 0.95}, {"charges": "+1/0", "above_valence_band_eV": null, "below_conduction_band_eV": null}]}, "structure": {"cell": {"a": 33.423, "b": 3.892, "c": 14.464, "beta": 90.36}, "sites": [["Bi", "4i", 0.1344, 0, 0.4855], ["Bi", "4i", 0.3228, 0, 0.7699], ["Bi", "4i", 0.447, 0, 0.2902], ["In", "2a", 0, 0, 0], ["In", "2c", 0, 0, 0.5], ["In", "4i", 0.0698, 0, 0.22], ["In", "4i", 0.2179, 0, 0.9161], ["In", "4i", 0.3264, 0, 0.2799], ["In", "4i", 0.4022, 0, 0.0059], ["S", "4i", 0.0057, 0, 0.3187], ["S", "4i", 0.0621, 0, 0.9013], ["S", "4i", 0.1144, 0, 0.6816], ["S", "4i", 0.1251, 0, 0.1028], ["S", "4i", 0.193, 0, 0.3482], ["S", "4i", 0.2217, 0, 0.7372], ["S", "4i", 0.2277, 0, 0.0902], ["S", "4i", 0.3185, 0, 0.4591], ["S", "4i", 0.3376, 0, 0.1016], ["S", "4i", 0.397, 0, 0.6897], ["S", "4i", 0.4472, 0, 0.4729], ["S", "4i", 0.4661, 0, 0.8947]], "relaxed_in": "r²SCAN", "starting_structure": "a calculated one from the Materials Project"}, "ground_state": {"method": "r²SCAN", "program": "our DFT code", "energy_above_hull_meV_per_atom": 10, "magnetic_order": "none"}, "notes_on_the_results": {"notes": ["VASP then ran HSE06 on three of the defect's structures and on the perfect cell, with the atoms held. Those are the states that were stable in r²SCAN or might become so, and the hybrid hasn't tested any other charge. The valence-band top is the perfect cell's highest level, moved by r²SCAN's step from its k-point to the true top, and the gap of 2.1 eV is HSE06's by our DFT code. These values leave out spin–orbit coupling, which narrows the ground state's gap by 0.12 eV.", "The study in r²SCAN has these doubts. No charge more negative than +1 was calculated. The defect may rearrange again to take more carriers, so which of those are stable isn't known. The hybrid ran only on its structures, so a level beside a charge of 0 isn't settled here either.", "As the Fermi level rises through the gap, the defect's charge seems to go from +3 to +1, then 0. (+3/+1) lies 1.14 eV above the valence-band top and 0.95 eV below the conduction-band bottom. It takes more than one electron at once (negative U), and there the charge +2 lies 0.15 eV higher. (+1/0) isn't settled: at a charge of 0, its electron might trap itself in so polar a crystal, and no distortion that would trap it was calculated. It isn't known whether the defect can turn negative.", "Counting from the valence-band top, the study from r²SCAN's energies, in the same gap, has (+3/+1) at 1.17 eV; (+1/0) not settled. Not all of that study's levels are settled.", "At a charge of +3, it has 4 S at 2.47 to 2.59 Å. At a charge of +1, it has 7 S at 2.91 to 3.39 Å.", "The remaining notes are on the crystal's structure and ground state.", "The ground state's band edges weren't searched for again with spin–orbit coupling, so its gap with that may be too wide.", "Spin–orbit coupling narrows the gap in r²SCAN little, if at all. In our tests on such compounds of Pb, Bi or Po, that gap was typically 20 to 30% narrower than HSE06's, which may itself be too wide."], "on_the_method": {"known_error": "This sort of defect wasn't checked systematically, but donors' levels deeper than 0.1 eV were 0.3 eV from measured ones on average, and anion vacancies' 0.5 eV."}}, "run_times": {"this_property": ["Our DFT code, r²SCAN single point (40 atoms, 20 k-points): 7 s on 16 vCPUs (AMD EPYC).", "Our DFT code, HSE06 single point with band energies (40 atoms, 10 k-points, bands at 4 k-points): 4.7 min on 32 vCPUs (AMD EPYC).", "Our DFT code, r²SCAN single point with band energies (40 atoms, 40 k-points, bands at 4 k-points): 12 s on 16 vCPUs (AMD EPYC).", "Our DFT code, r²SCAN DFPT Γ-point phonons, permittivity and Born charges with their ground state (40 atoms, 40 k-points, further k-points of its own for the field's response): 10 min on 16 vCPUs (AMD EPYC).", "Our DFT code, r²SCAN DFPT Γ-point phonons with their ground state (40 atoms, 96 k-points): 39 min on 16 vCPUs (AMD EPYC).", "pydefect, finite-size charge corrections, 14 runs: 2 to 4 s each on 4 vCPUs, summing to 34 s.", "Its runs, timed or not, include those on the perfect crystal, and the semilocal search for the defect's structures."]}}